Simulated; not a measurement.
{"formula": "NiPtSb", "space_group": "P2_1/m", "property": "Mössbauer parameters", "of": {"nucleus": "121Sb"}, "method": {"name": "r²SCAN", "program": "dft", "known_error": "In our tests its isomer shifts missed 16 measured ones by 0.5 mm/s on average, and its quadrupole couplings missed 83 measured ones of various elements, three of them Sb's, by 10% in the median."}, "notes": ["The parameters are for atoms at rest. Velocities are for the γ ray of 37.13 keV. The coupling is eQVzz, for the ground level's tabulated quadrupole moment Q of −543 mb (Stone, IAEA, INDC(NDS)-0833, 2021).", "The isomer shift is against InSb, from the density at the nucleus by a straight line that is fitted to the measured shifts of 16 sites. In our tests that line put InSb itself at +0.47 mm/s, and not at zero. How well it ranks similar crystals hasn't been tested.", "Spin–orbit coupling is left out, which can move the gradients at and beside Pt and Sb. In our tests it moved some heavy elements' by next to nothing, and Bi's in Bi₂Se₃ by over half."], "structure": {"cell": {"a": 4.138, "b": 3.829, "c": 6.157, "beta": 102.24}, "sites": [["Ni", "2e", 0.2452, 0.25, 0.4926], ["Pt", "2e", 0.815, 0.25, 0.8407], ["Sb", "2e", 0.678, 0.25, 0.2376]], "relaxed_in": "r²SCAN", "starting_structure": "a calculated one from the Alexandria database"}, "values": {"sites": {"Sb": {"isomer_shift_mm_per_s": 1.88, "quadrupole_coupling_mm_per_s": 2.23, "Vzz_1e21_V_per_m2": -5.09, "asymmetry": 0.54, "Vzz_axis": "towards a neighbouring Pt"}}}, "ground_state": {"method": "r²SCAN", "program": "dft", "energy_above_hull_meV_per_atom": 83, "magnetic_order": "none"}, "notes_on_the_results": {"notes": ["By Löwdin's projections, Sb's valence shell holds 1.62 s and 3.46 p electrons, of which the p orbital along the axis of Vzz holds 1.18 electrons, and the two across it 1.14 each on average. These counts move charge from anions to cations, so they compare only between sites with like neighbours, and to about 0.03 electron. In our tests an imbalance of under 0.2 electron followed the gradient poorly. In a few test crystals an s electron was worth about −19 mm/s of shift, and a p electron +1."]}, "run_times": {"this_property": ["r²SCAN single point with electric field gradients, 2 runs (6 atoms): 17 s (1,920 k-points) and 33 s (4,080 k-points) on 16 vCPUs (AMD EPYC).", "r²SCAN single point (6 atoms, 910 k-points): 47 s on 4 vCPUs (AMD EPYC).", "Together these used 16 vCPU-minutes."]}}